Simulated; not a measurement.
{"material": "A free film of polar orthorhombic (Pca2₁) HfO2 with (101) faces, 8 layers of cations thick, at its crystal's own lattice, with 1 × (F⁻ added on the polarisation's positive face and O replaced by F on its negative one) in the cell", "series": ["A free film of polar orthorhombic (Pca2₁) HfO2 with (101) faces, 8 layers of cations thick, at its crystal's own lattice. What changes is what cancels the polarisation's bound charge.", "A free film of a compound in the phase polar orthorhombic (Pca2₁) with (101) faces, 8 layers of cations thick, at its crystal's own lattice, with 1 × (F⁻ added on the polarisation's positive face and O replaced by F on its negative one) in the cell. What changes is the compound.", "A free film of polar orthorhombic (Pca2₁) HfO2 with (101) faces, at its crystal's own lattice, with 1 × (F⁻ added on the polarisation's positive face and O replaced by F on its negative one) in the cell. What changes is the thickness.", "A free film of polar orthorhombic (Pca2₁) HfO2 with (101) faces, 8 layers of cations thick, at its crystal's own lattice, with n × (F⁻ added on the polarisation's positive face and O replaced by F on its negative one) in the cell. What changes is the number n."], "method": "Plane-wave PAW DFT in VASP 6.6.1, with static nuclei and a 600 eV cutoff, on a neutral periodic film of Hf16O31F2 with 14 Å of vacuum and a dipole correction. It was cut from the crystal's r²SCAN+rVV10 structure (indexed on a cell of 5.225, 5.015 and 5.038 Å at 90.0°, 90.0° and 90.0°), with a face of 5.015 × 7.258 Å at 90.0°. Energies are on a 2×1 k-mesh that is shifted off Γ. Levels are on a 2×2 one with Γ, which can miss a band's edge, and so are HSE06's energies, as differences from r²SCAN+rVV10's. One-shot HSE06 is HSE06's energy and levels on r²SCAN+rVV10's orbitals, without self-consistency. There is no vibrational energy, substrate or electrode. The learned potential PET-MAD, with an electrostatic term of ours, relaxed 821 arrangements of a face on 1 cut of the crystal, with the inside held, and then 47 whole films. It also relaxed 1 start made from the forms that like films take at another thickness or strain, in a smaller cell or in a like compound. With steps from PET-MAD, r²SCAN+rVV10 relaxed 3 structures, and this is the lowest that keeps the phase. The others ended +0.02 and +0.12 eV from it. No larger cell was searched, and no other phase unless this film or a like one fell into it. Every atom was free, with no symmetry. The other functionals' values are single points on that structure and on its crystal's. By our own marks, a film keeps its phase if at most a twentieth of its middle layers' bonds break, as few are new, and as vectors they lie within 0.35 Å of the crystal's on average. A bond that moves by over 1.2 Å counts as broken.", "known_errors": ["We have no measured energy for this sort of ending.", "The crystals' ionisation energies in HSE06, one-shot or self-consistent, against 9 from photoemission on oxides and GaN: 7% off on average (our mark is 10%), and 3 are too large in size; the changes between them are 71% off (mark 50%), and 24 of 27 go the right way. This missed our marks.", "A search with twice the effort, from another seed, found a lower form, by over 0.02 J/m², in 3 of 34 films with an ending or moved ions that keep their phase. The largest gain was 0.09 J/m², or 8% of their mean surface energy.", "The records give the forms so found, but a film with no such start may have missed as much.", "In PBEsol, Quantum ESPRESSO's energies for each area differ from VASP's by 1.1% on average, in 82 of our bare films.", "On average over the 348 of our bare HfO2 films that had both, one-shot HSE06 differs from self-consistent HSE06 by 0.3% in the energy for each area, +0.05 eV (+0.6%) in the ionisation energy and +0.13 eV (+2.5%) in the gap.", "Another code, our DFT code, with its own PAW files, puts the polar, antipolar and tetragonal crystals' r²SCAN+rVV10 energies over the monoclinic's within 2.1 meV per cation of VASP's, and within 3.5%."], "doubts": ["Some of these results are doubtful; see the notes after them."], "thickness_at_the_crystal's_density_nm": 1.45, "r²SCAN+rVV10_phase": "Of the 81 bonds that its middle has as cut, it has broken 0, and it has made 0 new. As vectors they lie 0.12 Å from the crystal's. The coordination there is 6.8. So it keeps its phase.", "energies": {"about": "The film's energy over that of its crystal and the gases, for the area of its two faces, so it's their mean. The cell takes up 2 HF and gives off 1 H2O, as free molecules at 0 K.", "surface_energy_J_per_m2": {"r²SCAN+rVV10": 1.375, "r²SCAN": 1.131, "PBEsol": 1.069, "LDA": 1.272, "one-shot HSE06": 1.029, "HSE06": 1.024, "spread_as_percent_of_the_main_value": 26}, "the_compound's_usual_phase": "monoclinic (P2₁/c)", "the_film's_energy_over_that_phase's_crystal_and_the_gases_meV_per_cation": {"r²SCAN+rVV10": 435.3, "r²SCAN": 382.7, "PBEsol": 363.4, "LDA": 409.8, "one-shot HSE06": 364.1, "HSE06": 363.4}, "its_own_crystal's_part_of_that_meV_per_cation": {"r²SCAN+rVV10": 44.8, "r²SCAN": 61.7, "PBEsol": 60.0, "LDA": 48.6, "one-shot HSE06": 71.9, "HSE06": 72.4}, "energy_of_the_change_from_the_bare_film_eV": {"for": "each pair of charges", "r²SCAN+rVV10": -4.518, "r²SCAN": -4.396, "PBEsol": -4.094, "LDA": -4.243, "one-shot HSE06": -4.099, "HSE06": -4.083, "methods_agree_on_the_sign": "yes"}}, "r²SCAN+rVV10_stress": {"about": "The film's stress beyond its crystal's, as the mean of its two faces. It's positive where a face would shrink, and x is along the cell's first axis.", "surface_stress_N_per_m": {"xx": 0.17, "yy": 5.26, "xy": -0.51}}, "r²SCAN+rVV10_polarisation": {"the_crystal's_bound_charge_by_formal_charges": "0.91 e on each face of the cell (40 μC/cm²), positive on the bottom", "opposite_charge_of_the_moved_ions_e": 1, "cations'_mean_shift_against_the_anions_along_x_y_and_the_normal_A": {"in_the_crystal": [0.0, -0.199, -0.207], "in_the_film's_middle": [-0.001, -0.216, -0.232]}, "about_that_shift": "The film's is the crystal's, plus the mean change in each middle cation's offset from the centre of the 8 anions that are its nearest in the unstrained crystal.", "that_shift_in_the_middle_along_the_crystal's_as_percent_of_it": 110}, "levels_eV": {"the_top's_vacuum_over_the_bottom's": {"r²SCAN+rVV10": 0.61, "r²SCAN": 0.61, "PBEsol": 0.58, "LDA": 0.58, "HSE06": 0.58}, "about_the_edges": "Against the vacuum beside each face. The film's own edges are its last filled and first empty levels, wherever in the film they lie. The crystal's edges are those of the bulk, placed by the mean potential at the middle layers' cations, so they leave out surface states and confinement.", "the_film's_own_edges": {"r²SCAN+rVV10": {"top": {"ionisation_energy": 7.5, "electron_affinity": 3.11}, "bottom": {"ionisation_energy": 6.89, "electron_affinity": 2.5}, "gap": 4.39}, "one-shot HSE06": {"top": {"ionisation_energy": 8.26, "electron_affinity": 2.78}, "bottom": {"ionisation_energy": 7.65, "electron_affinity": 2.18}, "gap": 5.47}, "HSE06": {"top": {"ionisation_energy": 8.24, "electron_affinity": 2.89}, "bottom": {"ionisation_energy": 7.66, "electron_affinity": 2.31}, "gap": 5.35}}, "the_crystal's_edges": {"r²SCAN+rVV10": {"top": {"ionisation_energy": 7.69, "electron_affinity": 2.77}, "bottom": {"ionisation_energy": 7.08, "electron_affinity": 2.17}, "gap": 4.91}, "one-shot HSE06": {"top": {"ionisation_energy": 8.44, "electron_affinity": 2.29}, "bottom": {"ionisation_energy": 7.83, "electron_affinity": 1.68}, "gap": 6.15}, "HSE06": {"top": {"ionisation_energy": 8.41, "electron_affinity": 2.35}, "bottom": {"ionisation_energy": 7.83, "electron_affinity": 1.77}, "gap": 6.06}}, "change_in_the_crystal's_ionisation_energy_from_the_bare_film_as_the_faces'_mean": {"r²SCAN+rVV10": 0.6, "one-shot HSE06": 0.61, "HSE06": 0.63, "methods_agree_on_the_sign": "yes"}}, "r²SCAN+rVV10_structure": {"about": "Coordinations are Hoppe's effective ones, with their weighted bond lengths. An anion's charge is Bader's, with its hydrogens'. A face's anions are those down to 1.2 Å under its outer layer of cations.", "space_group_within_0.05_A": "P1", "its_cut_leaves_two_like_faces": false, "the_crystal": {"coordination": 6.8, "bond_A": 2.131, "bader_charge_e": 2.66, "anions": ["4 O on 3 cations at 2.10 Å, -1.32 e", "4 O on 4 cations at 2.17 Å, -1.34 e"]}, "layers_of_cations_from_the_top": {"coordination": [5.1, 6.6, 6.8, 6.7, 6.7, 6.8, 6.7, 5.2], "bond_A": [2.046, 2.127, 2.129, 2.129, 2.132, 2.141, 2.153, 2.061], "bader_charge_e": [2.62, 2.66, 2.66, 2.66, 2.66, 2.67, 2.65, 2.61]}, "spacings_between_them_A": [1.64, 1.916, 1.778, 1.821, 1.817, 1.828, 1.654], "their_changes_from_the_crystal's_percent": [-9.5, 5.7, -1.9, 0.4, 0.2, 0.8, -8.8], "each_face's_anions_and_any_foreign_ones_inside": {"top": ["1 F on 1 cation at 1.91 Å, -0.70 e", "4 O on 3 cations at 2.11 Å, -1.31 e"], "bottom": ["1 F on 2 cations at 2.22 Å, -0.77 e", "1 O on 2 cations at 2.02 Å, -1.27 e", "3 O on 3 cations at 2.15 Å, -1.31 e"]}, "cell_A": [[5.015, 0.0, 0.0], [0.0, 7.258, 0.0], [0.0, 0.0, 29.4]], "fractional_positions": {"F": "0.8018 0.2275 0.7626; 0.8826 0.1425 0.2527", "O": "0.4824 0.5055 0.7022; 0.5503 0.0048 0.6952; 0.9699 0.5385 0.6947; 0.0639 0.2119 0.6665; 0.9413 0.8356 0.6376; 0.4408 0.7341 0.6362; 0.5207 0.2652 0.6341; 0.9216 0.4870 0.6009; 0.5461 0.9934 0.5776; 0.0713 0.1113 0.5755; 0.4582 0.5102 0.5711; 0.0677 0.7502 0.5412; 0.4532 0.2490 0.5143; 0.9216 0.3722 0.5118; 0.5346 0.7681 0.5110; 0.9154 0.0120 0.4820; 0.5391 0.5072 0.4525; 0.0745 0.6410 0.4514; 0.4509 0.0262 0.4485; 0.0848 0.2699 0.4214; 0.9107 0.9133 0.3919; 0.4542 0.7742 0.3914; 0.5454 0.2798 0.3837; 0.9067 0.5393 0.3647; 0.0751 0.1950 0.3312; 0.4406 0.5553 0.3278; 0.5452 0.0280 0.3218; 0.0978 0.8352 0.3094; 0.8606 0.5381 0.2767; 0.4031 0.3180 0.2634; 0.3598 0.8201 0.2374", "Hf": "0.7306 0.2808 0.7001; 0.6976 0.7435 0.6881; 0.2366 0.4745 0.6436; 0.2759 0.0130 0.6330; 0.7294 0.7299 0.5768; 0.7250 0.2672 0.5694; 0.2606 0.9923 0.5167; 0.2625 0.5226 0.5086; 0.7300 0.2472 0.4536; 0.7266 0.7854 0.4478; 0.2652 0.5060 0.3948; 0.2662 0.0470 0.3830; 0.7465 0.7672 0.3367; 0.7185 0.3175 0.3168; 0.2500 0.0529 0.2716; 0.2415 0.5925 0.2694"}}, "notes_on_the_results": {"doubts": ["The bare film that its change counts from is only metastable, 0.27 J/m² over one that has left the phase, in r²SCAN+rVV10."]}, "run_times": ["a crystal's r²SCAN+rVV10 relaxation in VASP, with steps from PET-MAD, 6 runs (12 atoms): 264 to 519 s each on 8 vCPUs (AMD EPYC).", "a search of the faces with the learned potential PET-MAD, 5 runs (48 to 49 atoms): 222 to 490 s each on 16 vCPUs (AMD EPYC, Intel Xeon).", "a film's r²SCAN+rVV10 relaxation in VASP, with steps from PET-MAD, 7 runs (48 to 49 atoms): 435 to 1,307 s each on 16 vCPUs (AMD EPYC, Intel Xeon).", "relaxations with the learned potential PET-MAD, 6 runs (48 to 49 atoms): 36 to 105 s each on 8 vCPUs (AMD EPYC, Intel Xeon).", "a film's single points in VASP, in r²SCAN+rVV10, r²SCAN, PBEsol and the LDA, with Bader's charges by critic2, 2 runs (48 to 49 atoms): 627 to 699 s each on 16 vCPUs (AMD EPYC).", "a film's one-shot HSE06 single point in VASP, after one in r²SCAN+rVV10, 2 runs (48 to 49 atoms): 461 to 572 s each on 16 vCPUs (AMD EPYC, Intel Xeon).", "a film's HSE06 single point in VASP, after one in r²SCAN+rVV10, 2 runs (48 to 49 atoms): 3,034 to 6,528 s each on 32 vCPUs (AMD EPYC, Intel Xeon).", "a crystal's single points in VASP, in r²SCAN+rVV10, r²SCAN, PBEsol and the LDA, with Bader's charges by critic2, 2 runs (12 atoms): 183 to 257 s each on 8 vCPUs (AMD EPYC).", "a crystal's one-shot HSE06 single point in VASP, after one in r²SCAN+rVV10, 3 runs (12 atoms): 124 to 227 s each on 8 vCPUs (AMD EPYC).", "a crystal's HSE06 single point in VASP, after one in r²SCAN+rVV10, 3 runs (12 atoms): 583 to 751 s each on 32 vCPUs (AMD EPYC).", "a crystal's r²SCAN+rVV10 relaxation in VASP, with steps from PET-MAD, 3 runs (12 to 24 atoms): 415 to 482 s each on 16 vCPUs (AMD EPYC).", "a crystal's single points in VASP, in r²SCAN+rVV10, r²SCAN, PBEsol and the LDA, with Bader's charges by critic2 (12 atoms): 176 s on 16 vCPUs (AMD EPYC).", "a molecule's r²SCAN+rVV10 relaxation in VASP, and its single points in the other functionals, 2 runs (2 to 3 atoms): 457 to 496 s each on 16 vCPUs (AMD EPYC)."]}